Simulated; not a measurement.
{"formula": "LaNi4Ga8", "space_group": "I4/mmm", "property": "plasma frequency and Fermi velocity", "method": {"name": "r²SCAN", "program": "The DFT code and BoltzTraP2 26.3.1", "known_error": "In our tests on 28 metals, its plasma frequencies missed the measured ones by 13% in the median and were mostly too high, most of all in the magnets Fe and FeSn, at 1.7 and 2.6 times the measured."}, "notes": ["BoltzTraP2 interpolated the bands from 714 irreducible k-points. The sums over the Fermi surface are at 300 K, without spin–orbit coupling. The plasma frequency is Drude's, unscreened. All electrons are taken to have one mean free path λ, which isn't calculated. Correlations that make electrons heavier are left out."], "structure": {"cell": {"a": 8.641, "c": 5.121}, "sites": [["La", "2a", 0, 0, 0], ["Ni", "8f", 0.25, 0.25, 0.25], ["Ga", "8i", 0.3466, 0, 0], ["Ga", "8j", 0.2727, 0.5, 0]], "relaxed_in": "r²SCAN", "starting_structure": "a calculated one from the Alexandria database"}, "values": {"plasma_frequency_eV": 4.25, "rms_fermi_velocity_1e5_m_per_s": 5.32, "resistivity_times_mean_free_path_1e-16_ohm_m2": 16.1, "lowest_plasma_frequency_eV": 3.73, "highest_plasma_frequency_eV": 4.49, "resistivity_times_mean_free_path_along_best_axis_1e-16_ohm_m2": 14.9, "resistivity_times_mean_free_path_along_worst_axis_1e-16_ohm_m2": 19.2}, "ground_state": {"method": "r²SCAN", "program": "dft", "energy_above_hull_meV_per_atom": 97, "magnetic_order": "none"}, "notes_on_the_results": {"notes": ["The plasma frequency is 4.49 eV in the ab plane and 3.73 along c, with a root mean square of 4.25. On their own k-mesh, these sums have 0.36 states per eV and atom at the Fermi level.", "The resistivity times λ is 14.9 × 10⁻¹⁶ Ω m² in the ab plane and 19.2 along c, with a harmonic mean of 16.1."]}, "run_times": {"this_property": ["r²SCAN single point with band energies (13 atoms, 256 k-points, bands at 51 k-points): 48 s on 4 vCPUs (Intel Xeon).", "r²SCAN single point with band energies, 6 runs (13 atoms, 256 k-points): from 6 s (bands at 120 k-points) to 48 s (bands at 320 k-points) on 16 vCPUs, summing to 2.6 min.", "BoltzTraP2, band interpolation and Boltzmann transport, 4 runs (13 atoms, 6 bands): from 5 s (51 irreducible k-points) to 7 s (714 irreducible k-points) on 4 vCPUs (AMD EPYC), summing to 22 s.", "Together these used 46 vCPU-minutes."]}}